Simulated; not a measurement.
{"material": "amorphous La₀.₈Ta₀.₂O₁.₇ on GaN", "family": "amorphous insulators on GaN and silicon carbide", "design": {"channel": "GaN", "host": "La", "guest": "Ta", "share": 0.2, "nitrogen": 0}, "what": "one cell of amorphous La₀.₈Ta₀.₂O₁.₇", "formula": "La27Ta7O58", "method": "Quenched from the melt with the learned potential PET-MAD, which also gave the vibrations, and relaxed with its cell in r²SCAN (our DFT code). The gap with vibrations is from one snapshot, so its difference from the gap at rest is noisy. A gap is at Γ. It passes over one filled level for every 20 anions, and up to as many empty ones that are spread over fewer than ten atoms. The optical permittivity is from r²SCAN in VASP.", "check_against_measurements": {"summary": "Barriers for holes were compared with 18 photoemission values from three groups, mostly of simple oxides on GaN. A change of insulator within one group's values was 0.63 eV off, against 1.03 eV for predicting no change, but among the metal oxides alone it was hardly better than predicting no change. Barriers for electrons failed the same check (1.6 eV off, no better than no change), and oxynitrides, the interface's own dipole and the other properties are unchecked.", "properties": {"barrier for holes": {"bar": "missed, with an error in a change of 0.63 eV, where 0.5 was allowed and predicting no change gives 1.03", "least_change_taken_as_resolved": "0.65 eV"}}, "failed": {"barrier for electrons": "an error in a change of 1.63 eV, against a bar of 0.50 and 1.60 for predicting no change"}}, "known_limit": "Against 12 measured cases on GaN and SiC, ten of this method's conduction edges were within about 0.8 eV, as often high as low. MgO's was about 3 eV too low, and that of an oxide of Al and Ti 1.5 eV too high. So a change in the barrier for electrons between insulators was no better than predicting none.", "caveats": ["By our own rule, a cell is partly crystallised if its cations' strongest Bragg peak is over half a perfect crystal's. Glassy ones have 0.15 to 0.4 of it, and some lie between.", "The hybrid's gaps of these glasses can miss those of real films by about 2 eV either way. Silica's is 9.9 eV against a measured 8.9 (Afanas'ev and Stesmans, 2000), and MgO's barriers on GaN are 2.3 eV for holes and 0.1 for electrons, against a measured 1.2 and 2.8 (Supardan and colleagues, 2019)."], "quench_ps": 13.8, "partly_crystallised": true, "density_g_cm3": 6.785, "optical_permittivity_zz": 4.245, "gap_ev": {"r2scan": 4.147, "hse06": 5.19, "dielectric_dependent_pbe0": 5.811, "dielectric_dependent_pbe0_with_vibrations": 5.729}, "cations": {"La": {"anions_around": 7.185, "median_bond_angstrom": 2.492}, "Ta": {"anions_around": 5.286, "median_bond_angstrom": 1.961}}, "largest_force_left_ev_angstrom": 0.019, "structure_from_learned_potential": {"lattice_angstrom": [[11.307, 0.0, 0.0], [0.0, 11.307, 0.0], [0.0, 0.0, 11.307]], "sites_fractional": [["O", 0.0228, 0.9749, 0.7691], ["La", 0.9328, 0.3988, 0.6542], ["O", 0.1677, 0.4267, 0.2742], ["O", 0.3359, 0.9182, 0.8349], ["O", 0.588, 0.7397, 0.8399], ["O", 0.8189, 0.6052, 0.1876], ["O", 0.63, 0.2685, 0.3011], ["La", 0.1248, 0.1892, 0.3931], ["La", 0.5497, 0.7544, 0.0577], ["La", 0.0154, 0.7156, 0.6874], ["O", 0.9453, 0.5424, 0.8022], ["O", 0.5714, 0.5307, 0.4525], ["O", 0.7828, 0.7646, 0.0202], ["La", 0.3165, 0.2965, 0.682], ["O", 0.814, 0.1093, 0.0258], ["O", 0.9937, 0.8716, 0.0476], ["O", 0.6941, 0.049, 0.504], ["La", 0.9446, 0.0242, 0.2042], ["O", 0.2873, 0.1873, 0.2601], ["La", 0.7451, 0.5926, 0.8576], ["Ta", 0.4028, 0.0639, 0.8991], ["O", 0.2624, 0.6095, 0.4025], ["O", 0.7426, 0.9967, 0.737], ["O", 0.8004, 0.4405, 0.3511], ["O", 0.112, 0.8643, 0.5627], ["La", 0.1274, 0.7955, 0.3687], ["O", 0.2564, 0.352, 0.4857], ["O", 0.4865, 0.3303, 0.136], ["La", 0.9103, 0.9771, 0.5693], ["O", 0.1876, 0.1217, 0.6448], ["La", 0.3965, 0.6671, 0.7834], ["La", 0.4603, 0.3963, 0.944], ["La", 0.1327, 0.5011, 0.8857], ["O", 0.7355, 0.3231, 0.5932], ["O", 0.1018, 0.5318, 0.601], ["O", 0.3219, 0.4687, 0.791], ["La", 0.303, 0.9358, 0.618], ["O", 0.5278, 0.8729, 0.2523], ["La", 0.6629, 0.8207, 0.6609], ["O", 0.9214, 0.8075, 0.2674], ["O", 0.8713, 0.7832, 0.5411], ["La", 0.967, 0.4379, 0.2191], ["O", 0.7827, 0.332, 0.0967], ["O", 0.0133, 0.3573, 0.4509], ["Ta", 0.1477, 0.4869, 0.443], ["O", 0.4873, 0.0755, 0.3681], ["La", 0.8542, 0.9348, 0.8987], ["O", 0.8121, 0.3052, 0.8414], ["O", 0.0106, 0.3712, 0.0132], ["O", 0.6081, 0.5396, 0.0071], ["O", 0.9384, 0.0894, 0.4082], ["La", 0.2852, 0.582, 0.1707], ["La", 0.3373, 0.9802, 0.2343], ["O", 0.1046, 0.3145, 0.7643], ["O", 0.4449, 0.0877, 0.7255], ["O", 0.0131, 0.2206, 0.2068], ["O", 0.2665, 0.4284, 0.0319], ["La", 0.4367, 0.2865, 0.3564], ["O", 0.129, 0.9933, 0.2887], ["O", 0.5069, 0.3177, 0.5772], ["O", 0.0206, 0.5932, 0.3763], ["La", 0.1995, 0.8371, 0.9813], ["O", 0.6461, 0.8175, 0.4417], ["Ta", 0.884, 0.2638, 0.9806], ["O", 0.7613, 0.5552, 0.6124], ["La", 0.1919, 0.239, 0.0741], ["Ta", 0.0633, 0.1445, 0.7596], ["O", 0.5651, 0.499, 0.7402], ["La", 0.8105, 0.6475, 0.4086], ["O", 0.4525, 0.7783, 0.6165], ["La", 0.6409, 0.4688, 0.2051], ["La", 0.6413, 0.1692, 0.7156], ["O", 0.0453, 0.6287, 0.0831], ["O", 0.2765, 0.0369, 0.0284], ["La", 0.6221, 0.1608, 0.1069], ["O", 0.4856, 0.6169, 0.2192], ["O", 0.9375, 0.1764, 0.6612], ["O", 0.7277, 0.0333, 0.2574], ["O", 0.8347, 0.7686, 0.7796], ["O", 0.1774, 0.7042, 0.8196], ["Ta", 0.621, 0.4529, 0.5909], ["O", 0.0219, 0.1526, 0.9287], ["O", 0.5482, 0.2003, 0.9069], ["O", 0.3675, 0.6898, 0.9909], ["La", 0.7936, 0.2425, 0.4066], ["Ta", 0.6203, 0.973, 0.3675], ["La", 0.4556, 0.7171, 0.4054], ["O", 0.3131, 0.2125, 0.8887], ["O", 0.3209, 0.8758, 0.4208], ["O", 0.5106, 0.9944, 0.0124], ["O", 0.2452, 0.7882, 0.1849], ["Ta", 0.9154, 0.7282, 0.1201]]}, "structure_after_r2scan": {"lattice_angstrom": [[11.371, -0.015, 0.158], [-0.015, 11.27, -0.114], [0.158, -0.114, 11.357]], "sites_fractional": [["O", 0.0147, 0.9698, 0.7333], ["La", 0.9297, 0.4034, 0.6492], ["O", 0.1708, 0.4185, 0.2688], ["O", 0.328, 0.9147, 0.8423], ["O", 0.5727, 0.7492, 0.8468], ["O", 0.8163, 0.6074, 0.1876], ["O", 0.6288, 0.2755, 0.2988], ["La", 0.1185, 0.1827, 0.4009], ["La", 0.5495, 0.7489, 0.0609], ["La", 0.023, 0.7229, 0.6917], ["O", 0.9387, 0.5494, 0.8022], ["O", 0.5682, 0.5307, 0.4504], ["O", 0.7899, 0.7598, 0.0062], ["La", 0.3075, 0.3068, 0.6791], ["O", 0.8104, 0.1038, 0.0273], ["O", 0.9957, 0.8704, 0.0425], ["O", 0.6814, 0.0681, 0.5121], ["La", 0.9468, 0.0169, 0.2093], ["O", 0.2874, 0.1841, 0.268], ["La", 0.7382, 0.6076, 0.8399], ["Ta", 0.4052, 0.0575, 0.9048], ["O", 0.2674, 0.6034, 0.3993], ["O", 0.7475, 0.0244, 0.7519], ["O", 0.8029, 0.4447, 0.3497], ["O", 0.1726, 0.8068, 0.5868], ["La", 0.129, 0.7923, 0.3847], ["O", 0.2532, 0.3529, 0.4843], ["O", 0.48, 0.3391, 0.1404], ["La", 0.8691, 0.9722, 0.5672], ["O", 0.1914, 0.1227, 0.6302], ["La", 0.3816, 0.6692, 0.7861], ["La", 0.4592, 0.4021, 0.9483], ["La", 0.1219, 0.4974, 0.8917], ["O", 0.7335, 0.3281, 0.5895], ["O", 0.0935, 0.5349, 0.5921], ["O", 0.3155, 0.4712, 0.7924], ["La", 0.3094, 0.9376, 0.6201], ["O", 0.5403, 0.8678, 0.2656], ["La", 0.621, 0.8629, 0.69], ["O", 0.9196, 0.8064, 0.2589], ["O", 0.9412, 0.788, 0.5079], ["La", 0.9673, 0.4357, 0.2163], ["O", 0.7814, 0.3283, 0.0952], ["O", 0.011, 0.3586, 0.4462], ["Ta", 0.1464, 0.4849, 0.4364], ["O", 0.4902, 0.0816, 0.3647], ["La", 0.865, 0.9397, 0.8919], ["O", 0.8103, 0.304, 0.8394], ["O", 0.0105, 0.3551, 0.0122], ["O", 0.6112, 0.542, 0.0031], ["O", 0.9295, 0.081, 0.4106], ["La", 0.2883, 0.5781, 0.1742], ["La", 0.3411, 0.9788, 0.2402], ["O", 0.097, 0.3117, 0.7558], ["O", 0.4845, 0.0435, 0.7422], ["O", 0.0165, 0.2134, 0.2108], ["O", 0.2629, 0.4245, 0.0291], ["La", 0.4336, 0.2921, 0.3582], ["O", 0.1293, 0.9878, 0.3004], ["O", 0.5022, 0.3232, 0.5804], ["O", 0.0275, 0.5898, 0.3622], ["La", 0.2012, 0.8325, 0.9959], ["O", 0.6653, 0.8344, 0.4631], ["Ta", 0.8795, 0.2562, 0.975], ["O", 0.7628, 0.5575, 0.6048], ["La", 0.1972, 0.2383, 0.0858], ["Ta", 0.056, 0.1414, 0.7372], ["O", 0.5654, 0.5034, 0.739], ["La", 0.8225, 0.6552, 0.4117], ["O", 0.4495, 0.7748, 0.6189], ["La", 0.6445, 0.4716, 0.2047], ["La", 0.6431, 0.1866, 0.7259], ["O", 0.0438, 0.6221, 0.0794], ["O", 0.2758, 0.04, 0.0377], ["La", 0.6196, 0.1619, 0.1105], ["O", 0.4869, 0.6181, 0.2206], ["O", 0.9382, 0.1775, 0.6374], ["O", 0.7303, 0.0402, 0.2654], ["O", 0.8147, 0.7895, 0.7479], ["O", 0.1692, 0.6975, 0.8385], ["Ta", 0.6203, 0.4576, 0.5871], ["O", 0.004, 0.138, 0.9035], ["O", 0.5434, 0.2032, 0.9179], ["O", 0.369, 0.6801, 0.9949], ["La", 0.7912, 0.2427, 0.4025], ["Ta", 0.6212, 0.9783, 0.3726], ["La", 0.4595, 0.7173, 0.4102], ["O", 0.3171, 0.2002, 0.8745], ["O", 0.3314, 0.8814, 0.4214], ["O", 0.504, 0.9937, 0.0265], ["O", 0.2488, 0.7843, 0.1914], ["Ta", 0.9142, 0.7244, 0.1128]]}, "run_times": ["r²SCAN and HSE06 on the channel's crystal in our DFT code (4 atoms): 11 s on 16 vCPUs (Intel Xeon).", "melt, quench and vibrations of the glass with PET-MAD, 6 runs (92 atoms): 777 to 932 s each on 4 vCPUs (Intel Xeon).", "r²SCAN relaxation of the glass in our DFT code, 6 runs (92 atoms): 192 to 1,017 s each on 16 vCPUs (AMD EPYC, Intel Xeon).", "levels of the glass in our DFT code, once with HSE06 and twice with dielectric-dependent PBE0, 6 runs (92 atoms): 218 to 322 s each on 16 vCPUs (AMD EPYC).", "melt and quench of the insulator on the channel with PET-MAD, 10 runs (274 atoms): 788 to 3,879 s each on 16 vCPUs (AMD EPYC, Intel Xeon).", "r²SCAN relaxation of the stack in our DFT code, 10 runs (364 atoms): 490 to 1,588 s each on 16 vCPUs (AMD EPYC, Intel Xeon)."]}